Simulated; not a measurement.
{"formula": "SrZnVF6", "space_group": "P312", "property": "effective masses", "method": {"name": "r²SCAN+U without spin–orbit coupling or phonons, as the bare bands' conductivity masses, averaged over each edge's carriers at 300 K", "program": "The DFT code and BoltzTraP2 26.3.1"}, "notes": ["A carrier's mass is the harmonic mean over directions.", "The distance to the next band is the least at one k-point, among the states within 0.1 eV of the edge.", "A density-of-states mass is that of one band with both spins which would hold as many carriers.", "The moments are held in their order, which a real crystal may have lost at 300 K. Another order, even of nearly the same energy, can halve or double a heavy mass.", "Values are capped at 50 mₑ. A heavier mass is only rough, and the interpolation's noise can make it far too light.", "These masses can depend strongly on the U, and with the same U two codes differed by a quarter in one of our tests. Real carriers in such a crystal may hop as small polarons, which are left out.", "Coordinates of k are in the reciprocal axes of the conventional cell.", "The remaining notes are on the crystal's structure and ground state.", "In our tests on five chlorides and bromides, the gap in r²SCAN with a U was up to 1.5 eV too narrow. We have tested no fluoride, whose gap may be several eV too narrow.", "r²SCAN+U can choose the wrong magnetic order, or give one to a crystal that really has none."], "caution": "Some of these results are doubtful; see the notes after them.", "values": {"electron_mass_mₑ": 0.57, "electron_masses_by_direction_mₑ": {"in the ab plane": 0.56, "along c": 0.58}, "electron_density_of_states_mass_mₑ": 0.36, "effective_density_of_conduction_states_at_300_K_per_cm3": 5.3e+18, "conduction_bottom_at": "Γ", "distance_to_the_next_conduction_band_of_its_spin_eV": 2.22, "distance_to_the_conduction_bottom_of_the_other_spin_eV": 0.15, "hole_mass_mₑ": "over 50", "hole_masses_by_direction_mₑ": {"in the ab plane": "over 50", "along c": "over 50"}, "hole_density_of_states_mass_mₑ": 42, "effective_density_of_valence_states_at_300_K_per_cm3": 6.9e+21, "valence_top_at": "near k = (0, 0, 0.41)", "distance_to_the_next_valence_band_of_its_spin_eV": 0.0, "distance_to_the_valence_top_of_the_other_spin_eV": "over 3"}, "structure": {"cell": {"a": 5.391, "c": 5.187}, "sites": [["Sr", "1a", 0, 0, 0], ["Zn", "1d", "1/3", "2/3", 0.5], ["V", "1f", "2/3", "1/3", 0.5], ["F", "6l", 0.007, 0.3628, 0.2852]], "relaxed_in": "r²SCAN+U (U = 1 eV on V)", "starting_structure": "a calculated one from the Alexandria database"}, "ground_state": {"method": "r²SCAN+U", "program": "dft", "energy_above_hull_meV_per_atom": 32, "magnetic_order": "ferromagnetic", "kind_of_order_is_decided_in_this_method": false}, "notes_on_the_results": {"notes": ["Holes, whose edge lies at a point near k = (0, 0, 0.41): 120 mₑ in the ab plane and 180 along c, with a harmonic mean of 140. Their density-of-states mass, that of one band with both spins which would hold as many carriers as all their valleys do, is 42.3 mₑ. At the edge's own wavevector, the next band of its spin lies 0.01 eV lower. Among the states within 0.1 eV of the edge, that vertical distance falls to zero. The other spin's edge lies about 4.20 eV lower.", "HSE06 puts the valence top at L, so the holes' masses may differ from these.", "A check of the slopes at some points suggests that the interpolation makes the holes about 11% too heavy.", "The remaining notes are on the crystal's structure and ground state.", "The magnetic order is undecided, since the lowest states are too close to rank with confidence.", "The gap depends on the order: in r²SCAN+U and on the same k-points, another state, with opposed spins and no net moment, has a gap that is 0.09 eV wider."], "on_the_method": {"known_error": "We have no test on magnets or on bands as narrow as its holes', whose masses depend strongly on the functional and the U, and whose real carriers often hop as small polarons."}}, "run_times": {"this_property": ["r²SCAN+U single point with band energies, 5 runs (9 atoms, 384 k-points, spin-polarised): from 11 s (bands at 65 k-points) to 28 s (bands at 320 k-points) on 16 vCPUs, summing to 99 s.", "r²SCAN+U single point with band energies (9 atoms, 384 k-points, bands at 1 k-point, spin-polarised): 30 s on 4 vCPUs (Intel Xeon).", "BoltzTraP2, band interpolation and Boltzmann transport (9 atoms, 5 bands, 133 irreducible k-points): 7 s on 4 vCPUs (AMD EPYC).", "Together these used 29 vCPU-minutes."]}}